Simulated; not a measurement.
{"formula": "SnVO4", "space_group": "Cmmm", "property": "phonon spectrum", "method": {"name": "harmonic phonons by finite displacements in r²SCAN+U", "program": "The DFT code for the forces and phonopy 4.13 for the dynamical matrices, with our own scripts for the force constants, their interpolation and the sums", "known_error": "In our tests of r²SCAN on magnetic insulators, mostly with a U, the highest optical frequency at Γ, without any longitudinal shift, was typically 1% from the measured one and at worst 35% (17 crystals), and the entropy, which lacks the spins' part, up to 22% too low (4). Those tests had phonopy's usual interpolation, and not this one, which hasn't been tested against measurement. It's least sure for the softest sound waves, which it can make too stiff or too soft, and so for the displacements, above all in layers, chains or molecules."}, "notes": ["The force constants are from frozen waves at 8 distinct wavevectors, on a superlattice that is at least 11 Å across.", "The LO–TO splitting is from Born charges and ε∞ found by perturbation theory with PBEsol+U, on the crystal as relaxed in PBEsol+U, with a U of 2.4 eV on V, so the longitudinal modes and the highest frequency are less sure than the rest.", "The optical frequencies at Γ are without the shift of the longitudinal modes.", "The sums over the modes are given whether or not the crystal survives to each temperature, and leave out anharmonicity, thermal expansion and the spins' part.", "An instability between the calculated wavevectors could be missed, as could a weak one to a uniform strain.", "The Debye temperature is that of a Debye spectrum with the same mean frequency, and can lie far from the usual one, which rests on the sound waves.", "Wavevectors q are in the reciprocal axes of the conventional cell.", "The values leave out spin–orbit coupling.", "The remaining notes are on the crystal's structure and ground state.", "r²SCAN+U can choose the wrong magnetic order, or give one to a crystal that really has none.", "A U can give moments to a compound with one d electron that really has none, as it does the metal SrVO₃, and VO₂, whose ions really pair."], "values": {"has_imaginary_modes": false, "highest_frequency_cm-1": 808, "optical_frequencies_at_gamma_cm-1": [108, 141, 208, 270, 342, 356, 366, 417, 451, 499, 525, 560, 594, 607, 789], "highest_longitudinal_frequency_at_gamma_cm-1": 795, "frequencies_at_zone_boundary_cm-1": {"q = (1, 0, 0)": [78, 94, 100, 124, 266, 267, 272, 327, 391, 396, 448, 466, 500, 503, 525, 621, 740, 782], "q = (1/2, 1/2, 0)": [93, 125, 169, 193, 213, 249, 266, 328, 353, 398, 398, 450, 512, 544, 546, 614, 779, 789], "q = (1, 0, 1/2)": [98, 117, 191, 199, 271, 283, 303, 304, 316, 424, 442, 467, 478, 507, 577, 594, 695, 739], "q = (1/2, 1/2, 1/2)": [121, 165, 174, 188, 232, 279, 296, 312, 366, 432, 442, 447, 510, 569, 641, 661, 662, 667], "q = (0, 0, 1/2)": [127, 175, 179, 282, 282, 298, 307, 322, 330, 392, 411, 471, 563, 569, 583, 596, 678, 704]}, "dispersion_cm-1": {"(ζ, 0, 0)": {"ζ = 0": [0, 0, 0, 108, 141, 270, 318, 342, 356, 417, 423, 451, 499, 560, 594, 607, 789, 795], "ζ = 1/4*": [40, 64, 113, 115, 160, 272, 301, 342, 355, 416, 420, 453, 504, 553, 588, 607, 781, 806], "ζ = 1/2*": [73, 95, 125, 195, 201, 247, 275, 349, 354, 409, 426, 458, 510, 540, 567, 611, 769, 806], "ζ = 3/4*": [93, 98, 125, 144, 244, 254, 273, 336, 381, 398, 443, 463, 505, 526, 529, 618, 752, 789], "ζ = 1": [78, 94, 100, 124, 266, 267, 272, 327, 391, 396, 448, 466, 500, 503, 525, 621, 740, 782]}, "(0, ζ, 0)": {"ζ = 0": [0, 0, 0, 108, 141, 208, 342, 352, 357, 366, 417, 451, 499, 525, 560, 594, 723, 789], "ζ = 1/4*": [39, 50, 101, 110, 158, 221, 330, 349, 356, 359, 421, 450, 499, 524, 558, 591, 729, 791], "ζ = 1/2*": [65, 81, 100, 188, 195, 253, 276, 342, 361, 370, 431, 448, 499, 518, 552, 594, 739, 792], "ζ = 3/4*": [76, 90, 117, 151, 234, 268, 280, 325, 378, 391, 443, 453, 500, 508, 537, 611, 741, 786], "ζ = 1": [78, 94, 100, 124, 266, 267, 272, 327, 391, 396, 448, 466, 500, 503, 525, 621, 740, 782]}, "(0, 0, ζ)": {"ζ = 0": [0, 0, 0, 141, 163, 208, 270, 356, 366, 417, 451, 499, 525, 556, 594, 607, 672, 789], "ζ = 1/8*": [55, 68, 115, 159, 207, 217, 271, 345, 358, 411, 444, 510, 523, 555, 599, 600, 667, 784], "ζ = 1/4*": [105, 106, 203, 213, 252, 274, 291, 306, 335, 390, 426, 504, 540, 553, 590, 608, 657, 763], "ζ = 3/8*": [121, 141, 239, 256, 280, 281, 292, 313, 357, 363, 414, 484, 557, 561, 584, 605, 661, 731], "ζ = 1/2": [127, 175, 179, 282, 282, 298, 307, 322, 330, 392, 411, 471, 563, 569, 583, 596, 678, 704]}}, "density_of_states": {"bin_width_cm-1": 50, "percent_of_modes": [0, 2, 8, 8, 9, 11, 10, 6, 10, 4, 9, 7, 6, 3, 4, 4, 0]}, "mean_frequency_cm-1": 393, "mean_frequency_by_element_cm-1": {"Sn": 211, "V": 297, "O": 463}, "debye_temperature_of_the_mean_frequency_K": 755, "widest_gap_cm-1": 0, "zero_point_energy_meV_per_atom": 73.2, "vibrational_free_energy_meV_per_atom": {"50 K": 73, "100 K": 72, "200 K": 66, "298 K": 52, "600 K": -24, "1000 K": -179}, "vibrational_entropy_J_per_K_mol_atoms": {"50 K": 0.6, "100 K": 3.1, "200 K": 9.9, "298 K": 16.3, "600 K": 31.0, "1000 K": 43.0}, "isochoric_heat_capacity_J_per_K_mol_atoms": {"50 K": 1.7, "100 K": 6.1, "200 K": 13.9, "298 K": 18.3, "600 K": 22.9, "1000 K": 24.1}, "isochoric_specific_heat_at_298_K_J_per_g_K": 0.469, "mean_on_site_force_constant_N_per_m": {"Sn": 416, "V": 319, "O": 231}, "rms_displacement_along_one_axis_at_298_K_Å": {"Sn": 0.054, "V": 0.061, "O": 0.07}, "rms_displacement_along_one_axis_at_0_K_Å": {"Sn": 0.03, "V": 0.038, "O": 0.053}, "rms_displacement_by_axis_at_298_K_Å": {"Sn": {"a": 0.06, "b": 0.054, "c": 0.047}, "V": {"a": 0.057, "b": 0.061, "c": 0.065}, "O": {"a": 0.071, "b": 0.076, "c": 0.064}}}, "structure": {"cell": {"a": 6.476, "b": 6.521, "c": 3.107}, "sites": [["Sn", "2a", 0, 0, 0], ["V", "2c", 0.5, 0, 0.5], ["O", "4h", 0.208, 0, 0.5], ["O", "4i", 0, 0.3138, 0]], "relaxed_in": "r²SCAN+U (U = 1 eV on V)", "starting_structure": "a calculated one from the Materials Project"}, "ground_state": {"method": "r²SCAN+U", "program": "dft", "energy_above_hull_meV_per_atom": 27, "magnetic_order": "ferromagnetic"}, "notes_on_the_results": {"notes": ["For the interpolation, each force constant, apart from the dipoles' part, which is summed by Ewald's method, is shared among its pair's periodic images, with weights that fall as the seventh power of their distance, and the shares are then adjusted to meet Born and Huang's conditions of rotational invariance and zero stress. That leaves the modes at the superlattice's own wavevectors as they were calculated.", "The zone's boundary is listed only where a wave doubles the cell. The softest mode there has 62% of its kinetic energy on Sn and 30% on V, and moves the atoms mostly along a.", "The spectrum has no gap wider than 6 cm⁻¹.", "The forces are those of its calculated ferromagnetic order at 0 K.", "The dispersion's lines are in the reciprocal axes of the conventional cell, and run from Γ up to the wave that doubles the primitive cell. A point with * is interpolated, which is least sure for the lowest branches, and can make a real mode imaginary, or an imaginary one real. At ζ = 0 the longitudinal modes have their shift for that direction."]}, "run_times": {"this_property": ["r²SCAN+U single point (6 atoms, 432 k-points, spin-polarised): 16 s on 4 vCPUs (AMD EPYC).", "r²SCAN+U single point, 43 runs (spin-polarised): from 12 s (6 atoms, 432 k-points) to 63 s (24 atoms, 108 k-points) on 16 vCPUs (AMD EPYC), summing to 21 min.", "PBEsol+U single point, 5 runs (6 atoms, spin-polarised): from 4 s (128 k-points) to 8 s (72 k-points, light settings) on 4 vCPUs, summing to 30 s.", "PBEsol+U search for the lowest filling of the orbitals, 2 runs (6 atoms, 54 k-points, spin-polarised, light settings): 4 to 5 s each on 4 vCPUs (Intel Xeon).", "PBEsol+U relaxation (6 atoms, 128 k-points, spin-polarised, 6 steps): 6 s on 4 vCPUs (AMD EPYC 9R45).", "PBEsol+U single point with band energies, 3 runs (6 atoms, 576 k-points, spin-polarised): from 6 s (bands at 10 k-points) to 15 s (bands at 157 k-points) on 4 vCPUs, summing to 34 s.", "PBEsol+U DFPT permittivity and Born charges with their ground state (6 atoms, 320 k-points, 640-point k-mesh for the field's response in a reduced basis, 1,400-point k-mesh for the sum of the electric susceptibility, spin-polarised): 5.3 min on 4 vCPUs (Intel Xeon Platinum 8259CL).", "phonopy, phonon spectrum and thermal properties from given force constants (6 atoms): 2 s on 4 vCPUs (Intel Xeon).", "phonopy, phonon spectrum and thermal properties from given force constants (6 atoms): 7 s on 1 vCPU (Intel Xeon).", "phonopy, phonon density of states from given force constants (6 atoms): 3 s on 1 vCPU (Intel Xeon).", "phonopy, phonon dispersion from given force constants (6 atoms): 1 s on 1 vCPU (Intel Xeon).", "Together these used 6.1 vCPU-hours."]}}